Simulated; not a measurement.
{"property": "core-level binding energies and their shifts (XPS)", "surface": "bare GaAs(110)", "species": "What this step leaves on the surface.", "step": "Dissociative adsorption, on bare GaAs(110): HfCl₄ dissociates at its bond to Cl", "equation": "HfCl₄ → HfCl₃* + Cl*", "notation": "A star marks what is bound to the surface.", "molecules": ["HfCl₄, hafnium tetrachloride"], "structure_from": "r²SCAN+rVV10 in our DFT code relaxed it, after a search with a learned potential. In that functional the step's energy is -0.79 eV, where a negative one is downhill. That doesn't show that the step occurs, and the product may have lower forms.", "series": ["Core levels after a step on several surfaces: HfCl₄ dissociates at its bond to Cl, changing the surface", "Core levels after a step on bare GaAs(110): MCl₄ dissociates at its bond to Cl, changing the central atom M", "Core levels after a step on bare GaAs(110): HfL₄ dissociates at its bond to L, changing the ligand L"], "slab": "The slab was cut from the bulk crystal, with 5 atomic layers and a bare, relaxed back. The lowest 2 are held. Here its cell has 30 Ga, 30 As, Hf and 4 Cl in all, on 1.35 nm², which makes 0.74 of the added species per nm².", "definition": "A binding energy is the energy that takes one electron out of that atom's core shell, with the other electrons relaxed and the nuclei held, as in the main line of an X-ray photoelectron spectrum (XPS). It counts from the clean face's vacuum level, with the substrate's own lines held where they are on the clean face, as spectra are aligned in practice. A measured spectrum counts from the sample's Fermi level, and so lies several eV lower, so it's the distances between the lines here, the substrate's included, that compare with one. A shift is this line less the other, so that a positive one is a higher binding energy. Its initial-state part is the change in the depth of the shell's Kohn–Sham level without a hole, and its final-state part is the rest, which is negative where the hole is better screened. Satellites, multiplets and vibrations are left out.", "method": "Plane-wave PAW DFT in VASP 6.6.1, in r²SCAN, HSE06 and PBEsol, all on that one structure, with a cutoff of 450 eV, real-space projectors, Gaussian smearing of 0.05 eV, a shifted 2×2 mesh, and the Coulomb kernel cut off across the vacuum. The PAW files are Ga_d, As_GW, Hf_sv_GW and Cl_GW. Each energy is the difference of two self-consistent total energies, with and without the hole (ΔSCF). The hole is spherical and has no spin, and the rest of the core is frozen. The runs have no spin. The electron leaves the slab. Our own classical correction turns the thin slab, with a hole in every cell, into a thick solid with one hole. It treats the hole as a charge in a layered dielectric (after Komsa and Pasquarello, Phys. Rev. Lett. 110, 095505, 2013), whose permittivity is the slab's own answer to a field in r²SCAN. With a hole the bands' fillings are held, with few or no empty bands, so VASP's warnings of too few bands and of their order are expected. The energy is minimised until a step gains under 3 meV, or for at most 16 steps (twice, if those still gain over 30), in PBEsol from the ground state's orbitals, and then in each other functional from the last one's. That aims at the state which grows out of the ground state, though where the hole pulls an empty level down, electrons can drift into it. HSE06 took one point of that mesh, plus r²SCAN's change from there to the whole mesh. Charges are Bader's, from critic2, and count the hole's own. They're only a rough guide to a shift, since a hole makes its atom's basin swell, and the border between two atoms of one element moves easily. So a species' gain of Bader electrons overstates what the hole draws from the slab, most of all where its atom is bonded to the surface. A bond here is a distance within about 0.4 Å of the sum of two covalent radii.", "scale": "The calculation gives only differences, so each functional is made to match one measured line of each element, which no shift depends on: Hf 4f7/2 at 14.2 eV from the Fermi level in hafnium (as given by the X-Ray Data Booklet), with HSE06 made to match r²SCAN on HfCl4 gas instead; Cl 2p3/2 at 207.39 eV in HCl gas (as given by Beach, 1985); Ga 2p3/2 at 1116.4 eV from the Fermi level in gallium (as given by the X-Ray Data Booklet), with HSE06 made to match r²SCAN on GaMe3 gas instead; As 3d5/2 at 41.7 eV from the Fermi level in arsenic (as given by the X-Ray Data Booklet), with HSE06 made to match r²SCAN on AsH3 gas instead. ", "known_errors": "Our lab check was on bare and ended faces of Si, Ge, diamond and SiC, small organic molecules on Si and Ge, and bare III–V faces. r²SCAN missed 31 measured shifts between two lines of one element in one sample by 0.12 eV on average, or 25% of their mean size (HSE06 by 0.12 eV and PBEsol by 0.14 eV), and by 0.6 at most, and had the right sign in 24 of the 25 of 0.2 eV or more. It missed 6 distances between lines of unlike elements by 0.17 eV on average, or 0.06% (HSE06 by 0.16 eV and PBEsol by 0.24 eV), and by 0.3 at most. In a change of those from one species or surface to another it missed by 0.23 eV, or 25% of the changes' mean size. That met our own marks. It had no case like this one, with such a species on this sort of substrate, so these values' errors may be larger. A transition metal's own line in a compound is less sure: r²SCAN missed 6 measured shifts of Ti, Cr, Fe and Co between gases by 0.45 eV on average, or 18% (HSE06 by 0.30 eV). The scale of Hf, Ga and As is set in a metallic crystal, and carries over to other materials less well. On such scales r²SCAN's binding energies of gases were off from measurements by -0.1 to +0.1 eV for Sn, -1.2 to -0.3 eV for Ti, -1.1 to -0.3 eV for Cr, +0.3 to +0.4 eV for Fe and +0.2 to +0.9 eV for Co (at most 0.3%), and no other element was tested. A distance between such a line and another element's has that error too, and shifts between like compounds should be surer. On the molecules by which we chose the PAW files, r²SCAN's shifts differed on average from those of all-electron PySCF, whose whole core relaxes, by 0.04 eV for Hf (2%; 3 molecules; 0.25 eV in the final-state part alone), 0.09 eV for Cl (3%; 7 molecules; 0.03 eV in the final-state part alone), 0.04 eV for Ga (2%; 4 molecules; 0.29 eV in the final-state part alone) and 0.07 eV for As (3%; 3 molecules; 0.03 eV in the final-state part alone). In tests on a few insulators and semiconductors, a line moved by 0.03 eV on average and 0.16 at most with the holes twice as far apart, at the same coverage (21 holes, in PBEsol); by 0.03 eV on average and 0.10 at most with a thicker slab (9 holes, in PBEsol); by 0.01 eV on average and 0.08 at most with a finer k-mesh (15 holes, in PBEsol); by 0.03 eV on average and 0.13 at most with a cutoff of 600 eV and exact projectors (9 holes, in r²SCAN). Between our thin slabs of one compound, the distance of the substrate's own lines from each other varies by up to about 0.4 eV (0.7 in SrTiO₃). No shift of a surface species from a free molecule was checked against measurements, and such a one also has the error of the face's vacuum level. The lines are for this coverage, and include the field of the species in the other cells. In three PBEsol tests outside metals, a quarter of the coverage moved a line by 0.14 to 0.37 eV, or 14 to 27% of the species' change to the vacuum level. A line also depends on its structure: bonds 0.02 Å shorter moved one molecule's Hf 4f by 0.22 eV.", "substrate": {"about": "Its own lines are of a hole on one atom near the clean slab's middle, which is only 4 Å under its outermost atoms, moved by their initial-state shifts to the mean of that element's atoms there.", "binding_energy_eV": {"Ga 2p3/2": {"r²SCAN": 1121.82, "HSE06": 1121.84, "PBEsol": 1121.66}, "As 3d5/2": {"r²SCAN": 45.7, "HSE06": 45.74, "PBEsol": 45.76}}, "electronic_permittivity_in_the_slab's_middle_in_r²SCAN": 12.0, "change_of_the_vacuum_level_from_the_clean_face's_in_r²SCAN_eV": 0.05}, "lines": [{"line": "Hf 4f7/2", "atom": "Hf1", "which_is": "Hf in Cl3Hf, bonded to 3 Cl, and to As of the surface", "atoms_like_it_with_itself": 1, "bond_lengths_ang": {"Cl": [2.28, 2.32, 2.33], "surface As": [2.59]}, "height_over_the_clean_face's_outermost_heavy_atom_ang": 1.8, "doubt": "Its energy was slow to settle, probably as electrons drifted into a level that the hole pulls down. So every functional's value may include some or all of that transfer, and a measured line may be split, or lie higher. ", "binding_energy_eV": {"r²SCAN": 22.13, "HSE06": 22.18, "PBEsol": 21.7}, "shifts": [{"from": "free HfCl4's Hf bonded to 4 Cl", "eV": {"r²SCAN": -2.14, "HSE06": -2.09, "PBEsol": -2.18}, "initial-state_part_in_r²SCAN_eV": 0.22, "final-state_part_in_r²SCAN_eV": -2.36}], "in_r²SCAN": {"bader_charge_without_and_with_the_hole_e": [2.16, 1.96], "species'_gain_of_bader_electrons_with_the_hole": 0.7, "correction_for_the_hole's_images_already_included_eV": 2.31}}, {"line": "Cl 2p3/2", "atom": "Cl2", "which_is": "Cl, bonded to Ga of the surface", "atoms_like_it_with_itself": 1, "bond_lengths_ang": {"surface Ga": [2.19]}, "height_over_the_clean_face's_outermost_heavy_atom_ang": 1.6, "binding_energy_eV": {"r²SCAN": 202.87, "HSE06": 202.82, "PBEsol": 202.89}, "shifts": [{"from": "free HfCl4's Cl bonded to Hf", "eV": {"r²SCAN": -3.26, "HSE06": -3.33, "PBEsol": -3.25}, "initial-state_part_in_r²SCAN_eV": -1.37, "final-state_part_in_r²SCAN_eV": -1.89}], "in_r²SCAN": {"bader_charge_without_and_with_the_hole_e": [-0.62, 0.05], "species'_gain_of_bader_electrons_with_the_hole": 0.25, "correction_for_the_hole's_images_already_included_eV": 2.34}}, {"line": "Cl 2p3/2", "atom": "Cl3", "which_is": "Cl in Cl3Hf, bonded to Hf", "atoms_like_it_with_itself": 3, "bond_lengths_ang": {"Hf": [2.32]}, "height_over_the_clean_face's_outermost_heavy_atom_ang": 1.8, "binding_energy_eV": {"r²SCAN": 204.78, "HSE06": 204.79, "PBEsol": 204.7}, "shifts": [{"from": "free HfCl4's Cl bonded to Hf", "eV": {"r²SCAN": -1.35, "HSE06": -1.36, "PBEsol": -1.44}, "initial-state_part_in_r²SCAN_eV": 0.53, "final-state_part_in_r²SCAN_eV": -1.88}], "in_r²SCAN": {"bader_charge_without_and_with_the_hole_e": [-0.6, 0.05], "species'_gain_of_bader_electrons_with_the_hole": 0.29, "range_of_the_like_atoms'_initial-state_shifts_from_this_one_eV": [-0.29, 0.07], "correction_for_the_hole's_images_already_included_eV": 2.41}}, {"line": "Ga 2p3/2", "atom": "Ga4", "which_is": "surface Ga bonded to 3 As, and to Cl of the species", "atoms_like_it_with_itself": 1, "bond_lengths_ang": {"As": [2.43, 2.44, 2.56], "species Cl": [2.19]}, "height_over_the_clean_face's_outermost_heavy_atom_ang": -0.3, "binding_energy_eV": {"r²SCAN": 1121.96, "HSE06": 1121.98, "PBEsol": 1121.78}, "shifts": [{"from": "the substrate's own line", "eV": {"r²SCAN": 0.14, "HSE06": 0.15, "PBEsol": 0.12}, "initial-state_part_in_r²SCAN_eV": -0.22, "final-state_part_in_r²SCAN_eV": 0.36}], "in_r²SCAN": {"bader_charge_without_and_with_the_hole_e": [0.94, 0.93], "correction_for_the_hole's_images_already_included_eV": 2.18}}, {"line": "As 3d5/2", "atom": "As5", "which_is": "surface As bonded to 3 Ga, and to Hf of the species", "atoms_like_it_with_itself": 1, "bond_lengths_ang": {"Ga": [2.45, 2.49, 2.56], "species Hf": [2.59]}, "height_over_the_clean_face's_outermost_heavy_atom_ang": -0.3, "binding_energy_eV": {"r²SCAN": 45.91, "HSE06": 45.98, "PBEsol": 45.95}, "shifts": [{"from": "the substrate's own line", "eV": {"r²SCAN": 0.22, "HSE06": 0.25, "PBEsol": 0.19}, "initial-state_part_in_r²SCAN_eV": 0.01, "final-state_part_in_r²SCAN_eV": 0.21}], "in_r²SCAN": {"bader_charge_without_and_with_the_hole_e": [-0.95, -0.91], "correction_for_the_hole's_images_already_included_eV": 2.2}}], "agreement_of_the_functionals": {"shifts_whose_sign_they_agree_on": 5, "shifts_whose_sign_they_disagree_on": 0, "their_mean_span": "0.07 eV, or 5% of the shifts' mean size"}, "clean_face's_top_atoms'_binding_energies_in_r²SCAN_eV": ["As bonded to 3 Ga, 0.0 Å deep: 45.49", "Ga bonded to 3 As, 0.7 Å deep: 1122.11"], "structure": {"about": "In Å, with z along the outward normal. The atoms with lines are numbered, and the rest of the species and the slab's nearest atoms follow.", "cell_ang": [[11.98, 0.0, 0.0], [0.0, 11.295, 0.0], [0.0, 0.0, 23.0]], "atoms": ["Hf1 0.00 0.00 0.00", "Cl2 2.05 -4.04 -0.23", "Cl3 1.93 1.29 0.01", "Ga4 2.30 -2.87 -2.06", "As5 0.12 -1.52 -2.09", "Cl -0.13 -1.37 1.82", "Cl -1.86 1.40 -0.09", "As 4.12 -1.29 -1.77", "As 2.12 -4.32 -4.01", "Ga -2.06 -2.58 -2.48", "Ga 0.11 -0.02 -4.08", "Ga -1.88 3.12 -2.41", "Ga 2.10 3.13 -2.38"]}, "run_times": ["the ground state of a slab in VASP, in PBEsol and then r²SCAN, with its answer to a field (65 atoms): 712 s on 16 vCPUs (AMD EPYC).", "the ground state of a slab in VASP, in PBEsol and then r²SCAN and then HSE06 (65 atoms): 1,957 s on 16 vCPUs (AMD EPYC).", "a core hole of a slab in VASP, in PBEsol and then r²SCAN, 5 runs (65 atoms): 337 to 776 s each on 16 vCPUs (AMD EPYC, Intel Xeon).", "a core hole of a slab in VASP, in PBEsol and then r²SCAN and then HSE06, 5 runs (65 atoms): 956 to 1,502 s each on 16 vCPUs (AMD EPYC, Intel Xeon)."]}